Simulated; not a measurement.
{"formula": "C12H18N8O6", "space_group": "P-1", "property": "effective masses", "method": {"name": "r²SCAN+rVV10 without spin–orbit coupling or phonons, as the bare bands' conductivity masses, averaged over each edge's carriers at 300 K", "program": "The DFT code and BoltzTraP2 26.3.1"}, "notes": ["A carrier's mass is the harmonic mean over directions.", "The distance to the next band is the least at one k-point, among the states within 0.1 eV of the edge.", "Values are capped at 50 mₑ. A heavier mass is only rough, and the interpolation's noise can make it far too light.", "Coordinates of k are in the reciprocal axes of the conventional cell.", "The remaining notes are on the crystal's structure and ground state.", "In a crystal of molecules, the gap in r²SCAN+rVV10 was typically 35 to 45% narrower than by G₀W₀ in our tests."], "values": {"electron_mass_mₑ": 7.7, "electron_masses_by_direction_mₑ": {"at 4° from a": 3.2, "at 11° from [111]": 23, "at 20° from [01−1]": 33}, "electron_density_of_states_mass_mₑ": 9.3, "effective_density_of_conduction_states_at_300_K_per_cm3": 7.2e+20, "conduction_bottom_at": "near k = (0.51, −0.26, 0.07)", "distance_to_the_next_conduction_band_eV": 0.0, "hole_mass_mₑ": 7.8, "hole_masses_by_direction_mₑ": {"along a": 3.4, "at 21° from [111]": 13, "at 10° from [01−1]": "over 50"}, "hole_density_of_states_mass_mₑ": 9.6, "effective_density_of_valence_states_at_300_K_per_cm3": 7.4e+20, "valence_top_at": "near k = (0.51, −0.26, 0.07)", "distance_to_the_next_valence_band_eV": 0.0}, "structure": {"cell": {"a": 4.637, "b": 7.476, "c": 12.053, "alpha": 99.75, "beta": 97.39, "gamma": 110.19}, "sites": [["C", "2i", 0.0345, 0.4143, 0.016], ["C", "2i", 0.189, 0.2092, 0.2579], ["C", "2i", 0.2571, 0.7723, 0.0101], ["C", "2i", 0.3496, 0.2591, 0.3719], ["C", "2i", 0.3778, 0.9702, 0.2073], ["C", "2i", 0.473, 0.8462, 0.6005], ["H", "2i", 0.0436, 0.2881, 0.2328], ["H", "2i", 0.1343, 0.45, 0.1079], ["H", "2i", 0.2088, 0.3875, 0.9695], ["H", "2i", 0.1972, 0.892, 0.9874], ["H", "2i", 0.3322, 0.8203, 0.516], ["H", "2i", 0.3289, 0.0712, 0.6604], ["H", "2i", 0.3293, 0.3727, 0.435], ["H", "2i", 0.4281, 0.7495, 0.9604], ["H", "2i", 0.468, 0.2465, 0.8379], ["O", "2i", 0.0644, 0.5775, 0.3529], ["O", "2i", 0.0999, 0.1844, 0.613], ["O", "2i", 0.2962, 0.4063, 0.7743], ["N", "2i", 0.1107, 0.3396, 0.6786], ["N", "2i", 0.1993, 0.069, 0.177], ["N", "2i", 0.4107, 0.832, 0.1311], ["N", "2i", 0.4619, 0.989, 0.6822]], "relaxed_in": "r²SCAN+rVV10", "starting_structure": "a measured one from the Crystallography Open Database"}, "ground_state": {"method": "r²SCAN+rVV10", "program": "dft", "energy_above_hull_meV_per_atom": 352, "magnetic_order": "none"}, "notes_on_the_results": {"notes": ["Holes, whose edge lies at a point near k = (0.51, −0.26, 0.07): 3.38 mₑ along a, 12.6 at 21° from [111] and 160 at 10° from [01−1], with a harmonic mean of 7.85. Their density-of-states mass, with all bands and valleys, is 9.57 mₑ. At the edge's own wavevector, the next band lies 0.07 eV lower. Among the states within 0.1 eV of the edge, that vertical distance falls to zero.", "The remaining notes are on the crystal's structure and ground state.", "Its volume ends 8% smaller than in the measured structure from which it began. The calculation leaves out thermal and zero-point expansion."], "on_the_method": {"known_error": "We have no test on crystals of molecules or on bands as narrow as its electrons' and holes', whose masses depend strongly on the functional, and whose real carriers often hop as small polarons."}}, "run_times": {"this_property": ["r²SCAN+rVV10 single point with band energies, 5 runs (44 atoms, 30 k-points): from 6 s (bands at 2 k-points) to 34 s (bands at 320 k-points) on 16 vCPUs (AMD EPYC), summing to 1.7 min.", "BoltzTraP2, band interpolation and Boltzmann transport (44 atoms, 6 bands, 306 irreducible k-points): 4 s on 4 vCPUs (AMD EPYC).", "Together these used 27 vCPU-minutes."]}}